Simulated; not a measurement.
{"formula": "Sb2Te2Se", "space_group": "R-3m", "property": "relaxed structure and ground state", "method": {"name": "rev-vdW-DF2", "program": "VASP 6.6.1", "in_general": "The crystal is relaxed with density functional theory in VASP, a plane-wave PAW code, using rev-vdW-DF2, a nonlocal van der Waals functional, with spin. DFT starts from a learned potential's guess (PET-MAD or PET-OMat) where that lies near the starting structure, and from the starting structure too where the guess goes far. A few collinear magnetic orders are tried wherever a moment survives, and the relaxation keeps the starting symmetry unless such an order lowers it. All this is at 0 K, for perfectly ordered crystals, without zero-point energy, spin–orbit coupling or a Hubbard U. VASP gives the energies, forces and stresses, and our own optimiser moves the atoms and the cell, with the stress corrected for the finite cutoff."}, "values": {"volume_Å3_per_atom": 30.91, "density_g_per_cm3": 6.21, "formation_energy_eV_per_atom": -0.182, "band_gap_eV": 0.0, "magnetic_order": "none"}, "structure": {"cell": {"a": 4.233, "c": 29.88}, "sites": [["Sb", "6c", 0, 0, 0.3932], ["Te", "6c", 0, 0, 0.2149], ["Se", "3a", 0, 0, 0]], "relaxed_in": "rev-vdW-DF2", "starting_structure": "a measured one from the Crystallography Open Database", "before_relaxation": {"space_group": "R-3m", "cell": {"a": 4.188, "c": 29.937}, "sites": [["Sb", "6c", 0, 0, 0.3942], ["Te", "6c", 0, 0, 0.2146], ["Se", "3a", 0, 0, 0]]}}, "measured": ["Measured at 302 K: a = 4.188 Å and c = 29.937 Å (Anderson and Krause, Acta Crystallographica B, 1974; COD 9007591). The relaxed volume is 2.0% larger. In the measured cell, the relaxed fractional coordinates put every atom within 0.03 Å of its measured place."], "notes_on_the_results": {"notes": ["Relaxed Sb₂Te₂Se: space group R-3m, 5 atoms in the primitive cell, 30.91 Å³ per atom, 6.21 g/cm³", "Neighbours: Sb has 3 Te at 3.01 Å and 3 Se at 3.03 Å [SbTe₃Se₃ octahedron]. Te has 3 Sb at 3.01 Å. Se has 6 Sb at 3.03 Å.", "The strongest bonds, judged by their lengths, form layers, and the shortest contact between those is Te–Te at 3.78 Å.", "DFT ends in this structure both from the starting structure and from a learned potential's guess.", "Formation energy: −0.182 eV per atom, from rhombohedral Sb (space group R-3m), trigonal Te (space group P3_121) and trigonal Se (space group P3_121).", "Magnetism: no moments survive from a start with parallel spins.", "Band gap (rev-vdW-DF2): none, or under 0.05 eV, as the valence and conduction bands touch or nearly do. They are at most 0.01 eV apart, and the search goes no further. The density of states at the Fermi level, averaged over about 0.1 eV, is under 0.02 per eV per atom."]}, "run_times": {"this_calculation": ["VASP, rev-vdW-DF2 single point, 2 runs (5 atoms, 49 k-points, spin-polarised, light settings): 24 to 30 s each on 16 vCPUs (AMD EPYC).", "The learned potential PET-OMat, finite-difference Hessian to precondition DFT's relaxation, 4 runs (5 atoms): 7 to 11 s each on 4 vCPUs (AMD EPYC), summing to 37 s.", "VASP, rev-vdW-DF2 relaxation, 4 runs (5 atoms): from 58 s (49 k-points, 4 steps) to 2.3 min (100 k-points, 6 steps) on 16 vCPUs, summing to 7.0 min.", "VASP, rev-vdW-DF2 single point with band energies, 3 runs (5 atoms, 144 k-points): from 30 s (bands at 13 k-points) to 2.6 min (bands at 509 k-points) on 16 vCPUs (AMD EPYC), summing to 3.6 min.", "Together these used 3.1 vCPU-hours."]}}